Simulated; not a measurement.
{"formula": "TaNb2Te4Se2", "space_group": "P3m1", "property": "altermagnetism and spin splitting", "method": {"name": "r²SCAN+rVV10", "program": "dft", "known_error": "Its classing of a given order agreed with a second analysis for all 137 antiferromagnets in our tests, so it is as sure as the calculated order and structure."}, "notes": ["The values leave out spin–orbit coupling.", "The remaining notes are on the crystal's structure and ground state.", "r²SCAN+rVV10 can give a metal moments that are too large, or that the real one lacks, and can choose the wrong order."], "caution": "The crystal's structure or ground state is in some doubt; see the notes after the results.", "structure": {"cell": {"a": 3.603, "c": 21.283}, "sites": [["Ta", "1a", 0, 0, 0], ["Nb", "1a", 0, 0, 0.3474], ["Nb", "1b", "1/3", "2/3", 0.6815], ["Te", "1a", 0, 0, 0.5941], ["Te", "1a", 0, 0, 0.769], ["Te", "1b", "1/3", "2/3", 0.2598], ["Te", "1b", "1/3", "2/3", 0.4347], ["Se", "1b", "1/3", "2/3", 0.0762], ["Se", "1b", "1/3", "2/3", 0.9237]], "relaxed_in": "r²SCAN+rVV10", "starting_structure": "a calculated one from the Alexandria database"}, "values": {"is_altermagnet": false, "largest_spin_moment_within_a_sphere_μB": 0.57}, "ground_state": {"method": "r²SCAN+rVV10", "program": "dft", "energy_above_hull_meV_per_atom": 40, "magnetic_order": "antiferromagnetic", "kind_of_order_is_decided_in_this_method": false}, "notes_on_the_results": {"notes": ["In the calculated order, spins are parallel out to 7.21 Å, and opposed in all of the Nb1–Ta pairs at 7.39 Å and in none of the Nb1–Nb2 pairs at 7.41 Å. An element's sites are numbered as they come in the structure. The real crystal's pattern can be another.", "It isn't an altermagnet, since a translation takes one spin's atoms to the other's, which makes the two spins' bands the same at every k-point. None of the orders that were searched is one.", "The remaining notes are on the crystal's structure and ground state.", "The magnetic order is undecided, since the lowest states are too close to rank with confidence."]}}